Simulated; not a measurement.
{"formula": "Zn2InGa8", "space_group": "Cm", "property": "relaxed structure and formation energy", "method": {"name": "r²SCAN", "program": "dft", "known_error": "On alloys and other crystals with few anions or none in our tests, it missed measured formation enthalpies by 0.05 eV per atom and volumes by 1.5% on average. Its competing phases and elements may have used any of our builds. Put on one zero, their energies agreed within 0.13 meV per atom in nine of ten, but about one magnetic run in fifty ended in another state."}, "notes": ["The hull is built from a list of measured and predicted phases of these elements, in the same method. Most of those were relaxed by a learned potential and then loosely by DFT, which in a few left the potential's cell as it was.", "The states at the Fermi level are averaged over about 0.1 eV.", "A label such as Ga1 counts that element's sites, in the structure's order.", "The formation energy is relative to hcp Zn, tetragonal In and α-Ga.", "Our list of phases has no other structure of this formula, so none was compared."], "caution": "Some of these results are doubtful; see the notes after them.", "structure": {"cell": {"a": 6.203, "b": 11.548, "c": 6.552, "beta": 117.56}, "sites": [["Zn", "4b", 0, 0.1132, 0], ["In", "2a", 0.318, 0, 0.5258], ["Ga", "2a", 0.8047, 0, 0.2225], ["Ga", "2a", 0.7984, 0, 0.6084], ["Ga", "4b", 0.2768, 0.2641, 0.6204], ["Ga", "4b", 0.3422, 0.259, 0.2548], ["Ga", "4b", 0.3989, 0.1213, 0.9592]], "relaxed_in": "r²SCAN", "before_relaxation": {"source": "a calculated one from the Alexandria database", "space_group": "Cm", "cell": {"a": 6.024, "b": 11.512, "c": 6.416, "beta": 107.16}, "sites": [["Zn", "4b", 0, 0.1175, 0], ["In", "2a", 0.3361, 0, 0.4179], ["Ga", "2a", 0.739, 0, 0.2128], ["Ga", "2a", 0.9676, 0, 0.6372], ["Ga", "4b", 0.1799, 0.3012, 0.6305], ["Ga", "4b", 0.3254, 0.2543, 0.2607], ["Ga", "4b", 0.4092, 0.1245, 0.8954]]}}, "values": {"formation_energy_eV_per_atom": 0.063, "energy_above_hull_meV_per_atom": 64, "cohesive_energy_eV_per_atom": 2.49, "band_gap_eV": 0.0, "states_at_fermi_level_per_eV_per_atom": 0.3, "unenhanced_sommerfeld_coefficient_mJ_per_K2_per_mol_of_atoms": 0.72, "density_g_per_cm3": 6.41, "volume_Å3_per_atom": 18.91, "magnetic_order": "none", "dimensions_of_bonding": 3, "is_polar": true, "nearest_neighbours_Å": {"Ga–Ga": 2.55, "Zn–Ga": 2.61, "In–Ga": 2.77}, "neighbours": {"Zn": "7 Ga (6 at 2.61 to 2.73 and 1 at 3.12 Å), 1 Zn at 2.61 Å and 1 In at 3.34 Å", "In": "9 Ga at 2.77 to 3.52 Å and 2 Zn at 3.34 Å", "Ga1": "5 Ga (1 at 2.55, 2 at 2.69 and 2 at 2.79 Å), 2 Zn at 2.63 Å and 1 In at 2.87 Å", "Ga2": "3 Ga (1 at 2.55 and 2 at 2.73 Å), 2 Zn at 2.62 Å and 2 In at 2.77 and 3.51 Å", "Ga3": "6 Ga (4 at 2.58 to 2.73 and 2 at 3.12 Å), 1 Zn at 2.63 Å and 1 In at 3.15 Å", "Ga4": "7 Ga at 2.61 to 3.11 Å and 2 Zn at 2.62 and 2.73 Å", "Ga5": "5 Ga at 2.58 to 2.88 Å, 2 Zn at 2.61 and 3.12 Å and 1 In at 2.99 Å"}, "lowest_mixture_of_other_formulas": [{"formula": "Ga", "share_of_atoms": 0.727}, {"formula": "ZnIn2", "space_group": "Fm-3m", "share_of_atoms": 0.136, "formation_energy_eV_per_atom": -0.011, "structure_is_from": "Alexandria"}, {"formula": "Zn", "share_of_atoms": 0.136}], "energy_above_that_mixture_meV_per_atom": 64}, "notes_on_the_results": {"notes": ["DFT reaches this structure both by itself and after a learned potential has taken the relaxation's first steps. No distortion of lower symmetry was looked for, except any that an order of spins or orbitals brings, so the crystal may be unstable against one.", "The crystal's relaxation moved far from the starting structure.", "No moments survive from a start with parallel spins."]}, "run_times": {"relaxation_and_ground_state": ["The learned potential PET-MAD, first guess at the structure, which DFT may not use (11 atoms): 16 s on 4 vCPUs (AMD EPYC).", "r²SCAN single point, 3 runs (11 atoms): from 11 s (45 k-points, spin-polarised) to 19 s (192 k-points, light settings) on 4 vCPUs (AMD EPYC), summing to 43 s.", "r²SCAN single point, 2 runs (11 atoms): 16 s (192 k-points, spin-polarised, light settings) and 18 s (8×8×8 k-mesh) on 16 vCPUs (AMD EPYC).", "r²SCAN relaxation, 5 runs (11 atoms): from 17 s (80 k-points, 8 steps) to 96 s (8×8×8 k-mesh, 10 steps) on 16 vCPUs, summing to 4.0 min.", "r²SCAN single point with band energies (11 atoms, 240 k-points, bands at 276 k-points): 31 s on 16 vCPUs (AMD EPYC).", "Together these used 85 vCPU-minutes."]}}